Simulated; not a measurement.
{"series": "one dangling bond's passivants (at H159, a dangling bond on Al, backed by three N) in a stack of Si₃N₄ on the polar faces of Al₀.₂₅Ga₀.₇₅N, by the passivant", "what_changes": "the passivant", "about": "These values are gathered from the members' own records, and the series may have further members that aren't given here. A pair of members is compared in the methods that have both. The methods disagree on it if two put it in opposite orders, each by more than any stated margin, and it's otherwise too close to tell if one is within that margin. Signs are counted likewise. A percentage is null where the mean size is within the margin. Agreement between methods doesn't show that they're right.", "quantities": [{"quantity": "the binding energy against the free atoms or radicals, in eV, with the Fermi level at mid-gap in Al₀.₂₅Ga₀.₇₅N", "methods_and_checks": ["Plane-wave PAW DFT, with waves that fade out about a cutoff of 510 eV and end at 561, the one k-point (¼, ¼, ¼) and 0.01 eV of Gaussian smearing. The meta-GGA r²SCAN and the screened hybrid HSE06 each relaxed all the atoms, at a fixed lattice. The learned potential PET-MAD proposed the forms. Each defect is in its lowest held charge, and a group such as OH is whole unless a note says otherwise. A layer's band edges are calculated apart, in the same functional on a k-mesh, and lined up by the potential at its inner atoms. They are the bulk material's, and lack a thin layer's confinement, though a monolayer's are those of the lone sheet. A crystal's have r²SCAN's shift from spin–orbit coupling, which nothing else has, and a glass's lie in the tails of its bands. Against 10 measured activation energies of H₂'s reaction with dangling bonds and of the H's loss, with zero-point terms, HSE06 was 0.35 eV off on average (16% of their size). That missed our marks, but beat predicting no change between like cases. The others' mean misses were: HISS 0.36 eV (17%), r²SCAN 0.39 eV (18%). At the Si and Ge of a channel, its barriers counted from H₂ in the gas were on average 0.33 eV too low (21%), and its energies to free an H atom 0.48 eV too high (18%). Some of the measured barriers count from H₂ dissolved in the oxide, which could move that first error by 0.1 eV (6%) either way. Those are all in Si, SiGe, SiC or SiO₂, and no other material's, passivant's or step's energy was checked. r²SCAN's anharmonic X–H stretches were on average 2.6% from 12 measured ones, some of them on free surfaces. That failed our check, as it did no better between like cases than predicting no change. Against 10 measured levels of dangling bonds at Si and SiC under SiO₂, HSE06 was 0.58 eV off on average (28% of the gap). That failed our check, as it did no better between like cases than predicting no change. On Si its +1/0 levels were on average 0.31 eV too low (28%), and its 0/−1 levels 0.13 eV too high (12%). On SiC those of a C adatom over a second-layer C, which may not be the measured centre, were 2.01 eV too high (62%). On the hollow site, which was tried afterwards, its +1/0 level was 0.43 eV too low (13%), and its 0/−1 level 0.92 eV too high (28%). Against 46 measured levels of main-group defects in bulk crystals, placed in the middle of such stacks' channels, HSE06 gave a value for 43, and was 0.13 eV off on average (7% of the gap). That missed our marks, but beat predicting no change between like cases. Against 24 measured levels of transition metals placed likewise, HSE06 was 0.18 eV off on average (13% of the gap). That passed our check. Against 9 measured levels in insulators, which are less surely assigned, HSE06 gave a value for 7, and was 0.54 eV off on average (8% of the insulator's calculated gap), mostly too low. That missed our marks, but beat predicting no change between like cases. Against 36 measured valence offsets at insulators, HSE06 was 0.73 eV off on average (36% of their size), mostly too low. That missed our marks, but beat predicting no change between like cases. HSE06's isotropic hyperfine couplings were a median of 22% from 9 measured ones. That missed our marks, but beat predicting no change between like cases. For Si₃N₄ on the polar faces of Al₀.₂₅Ga₀.₇₅N, the HSE06 barrier for holes from Al₀.₂₅Ga₀.₇₅N into amorphous Si₃N₄, at its (0001) face, is 0.83 eV (19% of the latter layer's calculated gap) under one laboratory's measurement. For Si₃N₄ on the polar faces of Al₀.₂₅Ga₀.₇₅N, the HSE06 barrier for electrons from Al₀.₂₅Ga₀.₇₅N into amorphous Si₃N₄, at its (0001) face, is 0.70 eV (94%) over one laboratory's measurement. At the nitride's K centre (a dangling bond on Si with three N behind it), HSE06 had the neutral's spin on that Si, as measured, at 6 of 6 sites, and the measured negative U at 2 of 6 sites (with no value at 1). The mean of its two levels was 1.22 eV too low (27% of the gap). This is no independent check. "], "members": [{"member": "Br", "note": "At mid-gap HSE06 has the charge +1 when bare, and 0 with the passivant. The stack was built round an H atom at this site, so a larger passivant may have less room than one that was there as the insulator grew. In HSE06's charge +2 the passivant has left the defect's own atoms, and bonds to N291. With the passivant: In HSE06's charge +2 every held start rebonded, so that the defect left the site at which it was made, or spread into the glass. A level to a charge that stayed includes that rearrangement, which needn't be undone when the carrier returns.", "HSE06": 0.6, "HISS": 0.76, "r²SCAN": 0.94}, {"member": "Cl", "note": "At mid-gap HSE06 has the charge +1 when bare, and 0 with the passivant. The stack was built round an H atom at this site, so a larger passivant may have less room than one that was there as the insulator grew.", "HSE06": 2.15, "HISS": 2.31, "r²SCAN": 2.52}, {"member": "F", "note": "At mid-gap HSE06 has the charge +1 when bare, and 0 with the passivant. The stack was built round an H atom at this site, so a larger passivant may have less room than one that was there as the insulator grew.", "HSE06": 5.39, "HISS": 5.59, "r²SCAN": 5.88}, {"member": "H", "note": "At mid-gap HSE06 has the charge +1 when bare, and 0 with the passivant. At the valence edge the capped site is only metastable, as HSE06 puts it 3.62 eV over the bare defect and a separate proton. The energies given are the capped site's, and no form with the H as a proton beside the bare defect is counted.", "HSE06": 2.26, "HISS": 2.34, "r²SCAN": 2.58}, {"member": "NH₂", "note": "At mid-gap HSE06 has the charge +1 when bare, and 0 with the passivant. The stack was built round an H atom at this site, so a larger passivant may have less room than one that was there as the insulator grew.", "HSE06": 2.17, "HISS": 2.34, "r²SCAN": 2.52}, {"member": "O", "note": "At mid-gap HSE06 has the charge +1 when bare, and −1 with the passivant. The stack was built round an H atom at this site, so a larger passivant may have less room than one that was there as the insulator grew. In HSE06 the passivant isn't only a cap, as it also bonds to other atoms: in charge −1, Si194. Such a charge's energies aren't those of one bond. With the passivant: In HSE06's charge −1 one of the stack's own H atoms has left its bond (N185–H186), which makes another defect. Its energy and levels include that reaction.", "HSE06": 7.32, "HISS": 7.42, "r²SCAN": 8.04}, {"member": "OH", "note": "At mid-gap HSE06 has the charge +1 when bare, and 0 with the passivant. The stack was built round an H atom at this site, so a larger passivant may have less room than one that was there as the insulator grew.", "HSE06": 4.03, "HISS": 4.2, "r²SCAN": 4.46}], "agreement": {"margin": 0.05, "all methods": {"on_each_member's_sign": {"agree": 7, "disagree": 0}, "on_each_pair's_order": {"agree": 18, "disagree": 0, "too_close_to_tell": 3}}, "HISS against HSE06": {"on_each_member's_sign": {"agree": 7, "disagree": 0}, "on_each_pair's_order": {"agree": 18, "disagree": 0, "too_close_to_tell": 3}, "mean_difference": 0.149, "mean_absolute_difference_as_percent_of_the_mean_size": 4.3, "mean_absolute_difference_in_changes_between_members_as_percent_of_their_mean_size": 1.8}, "r²SCAN against HSE06": {"on_each_member's_sign": {"agree": 7, "disagree": 0}, "on_each_pair's_order": {"agree": 20, "disagree": 0, "too_close_to_tell": 1}, "mean_difference": 0.431, "mean_absolute_difference_as_percent_of_the_mean_size": 12.6, "mean_absolute_difference_in_changes_between_members_as_percent_of_their_mean_size": 5.5}}}, {"quantity": "the energy that passivation takes up, in eV, with atoms exchanged with their elements and the Fermi level at mid-gap in Al₀.₂₅Ga₀.₇₅N", "methods_and_checks": ["Plane-wave PAW DFT, with waves that fade out about a cutoff of 510 eV and end at 561, the one k-point (¼, ¼, ¼) and 0.01 eV of Gaussian smearing. The meta-GGA r²SCAN and the screened hybrid HSE06 each relaxed all the atoms, at a fixed lattice. The learned potential PET-MAD proposed the forms. Each defect is in its lowest held charge, and a group such as OH is whole unless a note says otherwise. A layer's band edges are calculated apart, in the same functional on a k-mesh, and lined up by the potential at its inner atoms. They are the bulk material's, and lack a thin layer's confinement, though a monolayer's are those of the lone sheet. A crystal's have r²SCAN's shift from spin–orbit coupling, which nothing else has, and a glass's lie in the tails of its bands. Against 10 measured activation energies of H₂'s reaction with dangling bonds and of the H's loss, with zero-point terms, HSE06 was 0.35 eV off on average (16% of their size). That missed our marks, but beat predicting no change between like cases. The others' mean misses were: HISS 0.36 eV (17%), r²SCAN 0.39 eV (18%). At the Si and Ge of a channel, its barriers counted from H₂ in the gas were on average 0.33 eV too low (21%), and its energies to free an H atom 0.48 eV too high (18%). Some of the measured barriers count from H₂ dissolved in the oxide, which could move that first error by 0.1 eV (6%) either way. Those are all in Si, SiGe, SiC or SiO₂, and no other material's, passivant's or step's energy was checked. r²SCAN's anharmonic X–H stretches were on average 2.6% from 12 measured ones, some of them on free surfaces. That failed our check, as it did no better between like cases than predicting no change. Against 10 measured levels of dangling bonds at Si and SiC under SiO₂, HSE06 was 0.58 eV off on average (28% of the gap). That failed our check, as it did no better between like cases than predicting no change. On Si its +1/0 levels were on average 0.31 eV too low (28%), and its 0/−1 levels 0.13 eV too high (12%). On SiC those of a C adatom over a second-layer C, which may not be the measured centre, were 2.01 eV too high (62%). On the hollow site, which was tried afterwards, its +1/0 level was 0.43 eV too low (13%), and its 0/−1 level 0.92 eV too high (28%). Against 46 measured levels of main-group defects in bulk crystals, placed in the middle of such stacks' channels, HSE06 gave a value for 43, and was 0.13 eV off on average (7% of the gap). That missed our marks, but beat predicting no change between like cases. Against 24 measured levels of transition metals placed likewise, HSE06 was 0.18 eV off on average (13% of the gap). That passed our check. Against 9 measured levels in insulators, which are less surely assigned, HSE06 gave a value for 7, and was 0.54 eV off on average (8% of the insulator's calculated gap), mostly too low. That missed our marks, but beat predicting no change between like cases. Against 36 measured valence offsets at insulators, HSE06 was 0.73 eV off on average (36% of their size), mostly too low. That missed our marks, but beat predicting no change between like cases. HSE06's isotropic hyperfine couplings were a median of 22% from 9 measured ones. That missed our marks, but beat predicting no change between like cases. For Si₃N₄ on the polar faces of Al₀.₂₅Ga₀.₇₅N, the HSE06 barrier for holes from Al₀.₂₅Ga₀.₇₅N into amorphous Si₃N₄, at its (0001) face, is 0.83 eV (19% of the latter layer's calculated gap) under one laboratory's measurement. For Si₃N₄ on the polar faces of Al₀.₂₅Ga₀.₇₅N, the HSE06 barrier for electrons from Al₀.₂₅Ga₀.₇₅N into amorphous Si₃N₄, at its (0001) face, is 0.70 eV (94%) over one laboratory's measurement. At the nitride's K centre (a dangling bond on Si with three N behind it), HSE06 had the neutral's spin on that Si, as measured, at 6 of 6 sites, and the measured negative U at 2 of 6 sites (with no value at 1). The mean of its two levels was 1.22 eV too low (27% of the gap). This is no independent check. "], "members": [{"member": "Br", "note": "At mid-gap HSE06 has the charge +1 when bare, and 0 with the passivant. The stack was built round an H atom at this site, so a larger passivant may have less room than one that was there as the insulator grew. In HSE06's charge +2 the passivant has left the defect's own atoms, and bonds to N291. With the passivant: In HSE06's charge +2 every held start rebonded, so that the defect left the site at which it was made, or spread into the glass. A level to a charge that stayed includes that rearrangement, which needn't be undone when the carrier returns.", "HSE06": 0.54, "HISS": 0.31, "r²SCAN": 0.21}, {"member": "Cl", "note": "At mid-gap HSE06 has the charge +1 when bare, and 0 with the passivant. The stack was built round an H atom at this site, so a larger passivant may have less room than one that was there as the insulator grew.", "HSE06": -0.84, "HISS": -1.11, "r²SCAN": -1.23}, {"member": "F", "note": "At mid-gap HSE06 has the charge +1 when bare, and 0 with the passivant. The stack was built round an H atom at this site, so a larger passivant may have less room than one that was there as the insulator grew.", "HSE06": -4.62, "HISS": -4.94, "r²SCAN": -5.02}, {"member": "Ge in place of the Al", "note": "At mid-gap HSE06 has the charge +1 when bare, and 0 with the passivant. With the passivant: In HSE06's charge +2 every held start rebonded, so that the defect left the site at which it was made, or spread into the glass. A level to a charge that stayed includes that rearrangement, which needn't be undone when the carrier returns.", "HSE06": 2.52, "HISS": 2.79, "r²SCAN": 2.33}, {"member": "H", "note": "At mid-gap HSE06 has the charge +1 when bare, and 0 with the passivant. At the valence edge the capped site is only metastable, as HSE06 puts it 3.62 eV over the bare defect and a separate proton. The energies given are the capped site's, and no form with the H as a proton beside the bare defect is counted.", "HSE06": 0.0, "HISS": -0.08, "r²SCAN": -0.24}, {"member": "Mg in place of the Al", "note": "At mid-gap HSE06 has the charge +1 when bare, and 0 with the passivant.", "HSE06": 0.82, "HISS": 0.82, "r²SCAN": 0.57}, {"member": "NH₂", "note": "At mid-gap HSE06 has the charge +1 when bare, and 0 with the passivant. The stack was built round an H atom at this site, so a larger passivant may have less room than one that was there as the insulator grew.", "HSE06": -0.69, "HISS": -0.99, "r²SCAN": -1.03}, {"member": "O", "note": "At mid-gap HSE06 has the charge +1 when bare, and −1 with the passivant. The stack was built round an H atom at this site, so a larger passivant may have less room than one that was there as the insulator grew. In HSE06 the passivant isn't only a cap, as it also bonds to other atoms: in charge −1, Si194. Such a charge's energies aren't those of one bond. With the passivant: In HSE06's charge −1 one of the stack's own H atoms has left its bond (N185–H186), which makes another defect. Its energy and levels include that reaction.", "HSE06": -4.6, "HISS": -4.89, "r²SCAN": -5.21}, {"member": "OH", "note": "At mid-gap HSE06 has the charge +1 when bare, and 0 with the passivant. The stack was built round an H atom at this site, so a larger passivant may have less room than one that was there as the insulator grew.", "HSE06": -3.64, "HISS": -3.97, "r²SCAN": -4.01}, {"member": "Si in place of the Al", "note": "At mid-gap HSE06 has the charge +1 when bare, and +2 with the passivant. With the passivant: In HSE06's charge +2 every held start rebonded, so that the defect left the site at which it was made, or spread into the glass. A level to a charge that stayed includes that rearrangement, which needn't be undone when the carrier returns. ", "HISS": 1.31, "r²SCAN": 1.43}, {"member": "Zn in place of the Al", "note": "At mid-gap HSE06 has the charge +1 when bare, and 0 with the passivant.", "HSE06": 1.96, "HISS": 2.06, "r²SCAN": 1.84}]}, {"quantity": "the level +2/+1 with the passivant, in eV over the valence edge of Al₀.₂₅Ga₀.₇₅N", "methods_and_checks": ["Plane-wave PAW DFT, with waves that fade out about a cutoff of 510 eV and end at 561, the one k-point (¼, ¼, ¼) and 0.01 eV of Gaussian smearing. The meta-GGA r²SCAN and the screened hybrid HSE06 each relaxed all the atoms, at a fixed lattice. The learned potential PET-MAD proposed the forms. Each defect is in its lowest held charge, and a group such as OH is whole unless a note says otherwise. A layer's band edges are calculated apart, in the same functional on a k-mesh, and lined up by the potential at its inner atoms. They are the bulk material's, and lack a thin layer's confinement, though a monolayer's are those of the lone sheet. A crystal's have r²SCAN's shift from spin–orbit coupling, which nothing else has, and a glass's lie in the tails of its bands. Against 10 measured activation energies of H₂'s reaction with dangling bonds and of the H's loss, with zero-point terms, HSE06 was 0.35 eV off on average (16% of their size). That missed our marks, but beat predicting no change between like cases. The others' mean misses were: HISS 0.36 eV (17%), r²SCAN 0.39 eV (18%). At the Si and Ge of a channel, its barriers counted from H₂ in the gas were on average 0.33 eV too low (21%), and its energies to free an H atom 0.48 eV too high (18%). Some of the measured barriers count from H₂ dissolved in the oxide, which could move that first error by 0.1 eV (6%) either way. Those are all in Si, SiGe, SiC or SiO₂, and no other material's, passivant's or step's energy was checked. r²SCAN's anharmonic X–H stretches were on average 2.6% from 12 measured ones, some of them on free surfaces. That failed our check, as it did no better between like cases than predicting no change. Against 10 measured levels of dangling bonds at Si and SiC under SiO₂, HSE06 was 0.58 eV off on average (28% of the gap). That failed our check, as it did no better between like cases than predicting no change. On Si its +1/0 levels were on average 0.31 eV too low (28%), and its 0/−1 levels 0.13 eV too high (12%). On SiC those of a C adatom over a second-layer C, which may not be the measured centre, were 2.01 eV too high (62%). On the hollow site, which was tried afterwards, its +1/0 level was 0.43 eV too low (13%), and its 0/−1 level 0.92 eV too high (28%). Against 46 measured levels of main-group defects in bulk crystals, placed in the middle of such stacks' channels, HSE06 gave a value for 43, and was 0.13 eV off on average (7% of the gap). That missed our marks, but beat predicting no change between like cases. Against 24 measured levels of transition metals placed likewise, HSE06 was 0.18 eV off on average (13% of the gap). That passed our check. Against 9 measured levels in insulators, which are less surely assigned, HSE06 gave a value for 7, and was 0.54 eV off on average (8% of the insulator's calculated gap), mostly too low. That missed our marks, but beat predicting no change between like cases. Against 36 measured valence offsets at insulators, HSE06 was 0.73 eV off on average (36% of their size), mostly too low. That missed our marks, but beat predicting no change between like cases. HSE06's isotropic hyperfine couplings were a median of 22% from 9 measured ones. That missed our marks, but beat predicting no change between like cases. For Si₃N₄ on the polar faces of Al₀.₂₅Ga₀.₇₅N, the HSE06 barrier for holes from Al₀.₂₅Ga₀.₇₅N into amorphous Si₃N₄, at its (0001) face, is 0.83 eV (19% of the latter layer's calculated gap) under one laboratory's measurement. For Si₃N₄ on the polar faces of Al₀.₂₅Ga₀.₇₅N, the HSE06 barrier for electrons from Al₀.₂₅Ga₀.₇₅N into amorphous Si₃N₄, at its (0001) face, is 0.70 eV (94%) over one laboratory's measurement. At the nitride's K centre (a dangling bond on Si with three N behind it), HSE06 had the neutral's spin on that Si, as measured, at 6 of 6 sites, and the measured negative U at 2 of 6 sites (with no value at 1). The mean of its two levels was 1.22 eV too low (27% of the gap). This is no independent check. "], "members": [{"member": "Br", "note": "The stack was built round an H atom at this site, so a larger passivant may have less room than one that was there as the insulator grew. In HSE06's charge +2 the passivant has left the defect's own atoms, and bonds to N291. With the passivant: In HSE06's charge +2 every held start rebonded, so that the defect left the site at which it was made, or spread into the glass. A level to a charge that stayed includes that rearrangement, which needn't be undone when the carrier returns.", "HSE06": 0.62, "HISS": 0.85, "TASK": -0.15}, {"member": "Ge in place of the Al", "note": "With the passivant: In HSE06's charge +2 every held start rebonded, so that the defect left the site at which it was made, or spread into the glass. A level to a charge that stayed includes that rearrangement, which needn't be undone when the carrier returns.", "HSE06": 1.31, "HISS": 1.74, "TASK": 0.74, "r²SCAN": 0.56}, {"member": "Si in place of the Al", "note": "With the passivant: In HSE06's charge +2 every held start rebonded, so that the defect left the site at which it was made, or spread into the glass. A level to a charge that stayed includes that rearrangement, which needn't be undone when the carrier returns. ", "HSE06": 2.22, "HISS": 2.67, "TASK": 1.76, "r²SCAN": 1.49}], "agreement": {"margin": 0.05, "HISS against HSE06": {"on_each_member's_sign": {"agree": 3, "disagree": 0}, "on_each_pair's_order": {"agree": 3, "disagree": 0}, "mean_difference": 0.37, "mean_absolute_difference_as_percent_of_the_mean_size": 26.7, "mean_absolute_difference_in_changes_between_members_as_percent_of_their_mean_size": 13.7}, "TASK against HSE06": {"on_each_member's_sign": {"agree": 2, "disagree": 1}, "on_each_pair's_order": {"agree": 3, "disagree": 0}, "mean_difference": -0.6, "mean_absolute_difference_as_percent_of_the_mean_size": 43.4, "mean_absolute_difference_in_changes_between_members_as_percent_of_their_mean_size": 19.4}, "r²SCAN against HSE06": {"on_each_member's_sign": {"agree": 2, "disagree": 0}, "on_each_pair's_order": {"agree": 1, "disagree": 0}, "mean_difference": -0.74, "mean_absolute_difference_as_percent_of_the_mean_size": 41.9, "mean_absolute_difference_in_changes_between_members_as_percent_of_their_mean_size": 2.2}}}, {"quantity": "the level +1/0 with the passivant, in eV over the valence edge of Al₀.₂₅Ga₀.₇₅N", "methods_and_checks": ["Plane-wave PAW DFT, with waves that fade out about a cutoff of 510 eV and end at 561, the one k-point (¼, ¼, ¼) and 0.01 eV of Gaussian smearing. The meta-GGA r²SCAN and the screened hybrid HSE06 each relaxed all the atoms, at a fixed lattice. The learned potential PET-MAD proposed the forms. Each defect is in its lowest held charge, and a group such as OH is whole unless a note says otherwise. A layer's band edges are calculated apart, in the same functional on a k-mesh, and lined up by the potential at its inner atoms. They are the bulk material's, and lack a thin layer's confinement, though a monolayer's are those of the lone sheet. A crystal's have r²SCAN's shift from spin–orbit coupling, which nothing else has, and a glass's lie in the tails of its bands. Against 10 measured activation energies of H₂'s reaction with dangling bonds and of the H's loss, with zero-point terms, HSE06 was 0.35 eV off on average (16% of their size). That missed our marks, but beat predicting no change between like cases. The others' mean misses were: HISS 0.36 eV (17%), r²SCAN 0.39 eV (18%). At the Si and Ge of a channel, its barriers counted from H₂ in the gas were on average 0.33 eV too low (21%), and its energies to free an H atom 0.48 eV too high (18%). Some of the measured barriers count from H₂ dissolved in the oxide, which could move that first error by 0.1 eV (6%) either way. Those are all in Si, SiGe, SiC or SiO₂, and no other material's, passivant's or step's energy was checked. r²SCAN's anharmonic X–H stretches were on average 2.6% from 12 measured ones, some of them on free surfaces. That failed our check, as it did no better between like cases than predicting no change. Against 10 measured levels of dangling bonds at Si and SiC under SiO₂, HSE06 was 0.58 eV off on average (28% of the gap). That failed our check, as it did no better between like cases than predicting no change. On Si its +1/0 levels were on average 0.31 eV too low (28%), and its 0/−1 levels 0.13 eV too high (12%). On SiC those of a C adatom over a second-layer C, which may not be the measured centre, were 2.01 eV too high (62%). On the hollow site, which was tried afterwards, its +1/0 level was 0.43 eV too low (13%), and its 0/−1 level 0.92 eV too high (28%). Against 46 measured levels of main-group defects in bulk crystals, placed in the middle of such stacks' channels, HSE06 gave a value for 43, and was 0.13 eV off on average (7% of the gap). That missed our marks, but beat predicting no change between like cases. Against 24 measured levels of transition metals placed likewise, HSE06 was 0.18 eV off on average (13% of the gap). That passed our check. Against 9 measured levels in insulators, which are less surely assigned, HSE06 gave a value for 7, and was 0.54 eV off on average (8% of the insulator's calculated gap), mostly too low. That missed our marks, but beat predicting no change between like cases. Against 36 measured valence offsets at insulators, HSE06 was 0.73 eV off on average (36% of their size), mostly too low. That missed our marks, but beat predicting no change between like cases. HSE06's isotropic hyperfine couplings were a median of 22% from 9 measured ones. That missed our marks, but beat predicting no change between like cases. For Si₃N₄ on the polar faces of Al₀.₂₅Ga₀.₇₅N, the HSE06 barrier for holes from Al₀.₂₅Ga₀.₇₅N into amorphous Si₃N₄, at its (0001) face, is 0.83 eV (19% of the latter layer's calculated gap) under one laboratory's measurement. For Si₃N₄ on the polar faces of Al₀.₂₅Ga₀.₇₅N, the HSE06 barrier for electrons from Al₀.₂₅Ga₀.₇₅N into amorphous Si₃N₄, at its (0001) face, is 0.70 eV (94%) over one laboratory's measurement. At the nitride's K centre (a dangling bond on Si with three N behind it), HSE06 had the neutral's spin on that Si, as measured, at 6 of 6 sites, and the measured negative U at 2 of 6 sites (with no value at 1). The mean of its two levels was 1.22 eV too low (27% of the gap). This is no independent check. "], "members": [{"member": "Br", "note": "The stack was built round an H atom at this site, so a larger passivant may have less room than one that was there as the insulator grew. In HSE06's charge +2 the passivant has left the defect's own atoms, and bonds to N291. With the passivant: In HSE06's charge +2 every held start rebonded, so that the defect left the site at which it was made, or spread into the glass. A level to a charge that stayed includes that rearrangement, which needn't be undone when the carrier returns.", "HSE06": 0.94, "HISS": 1.24, "TASK": 0.53, "r²SCAN": 0.58}, {"member": "Ge in place of the Al", "note": "With the passivant: In HSE06's charge +2 every held start rebonded, so that the defect left the site at which it was made, or spread into the glass. A level to a charge that stayed includes that rearrangement, which needn't be undone when the carrier returns.", "HSE06": 1.62, "HISS": 2.09, "TASK": 1.19, "r²SCAN": 1.05}, {"member": "Si in place of the Al", "note": "With the passivant: In HSE06's charge +2 every held start rebonded, so that the defect left the site at which it was made, or spread into the glass. A level to a charge that stayed includes that rearrangement, which needn't be undone when the carrier returns. ", "HSE06": 2.5, "HISS": 3.06, "TASK": 2.3, "r²SCAN": 1.98}], "agreement": {"margin": 0.05, "HISS against HSE06": {"on_each_member's_sign": {"agree": 3, "disagree": 0}, "on_each_pair's_order": {"agree": 3, "disagree": 0}, "mean_difference": 0.443, "mean_absolute_difference_as_percent_of_the_mean_size": 26.3, "mean_absolute_difference_in_changes_between_members_as_percent_of_their_mean_size": 16.7}, "TASK against HSE06": {"on_each_member's_sign": {"agree": 3, "disagree": 0}, "on_each_pair's_order": {"agree": 3, "disagree": 0}, "mean_difference": -0.347, "mean_absolute_difference_as_percent_of_the_mean_size": 20.6, "mean_absolute_difference_in_changes_between_members_as_percent_of_their_mean_size": 14.7}, "r²SCAN against HSE06": {"on_each_member's_sign": {"agree": 3, "disagree": 0}, "on_each_pair's_order": {"agree": 3, "disagree": 0}, "mean_difference": -0.483, "mean_absolute_difference_as_percent_of_the_mean_size": 28.7, "mean_absolute_difference_in_changes_between_members_as_percent_of_their_mean_size": 13.5}}}, {"quantity": "the level 0/−1 with the passivant, in eV over the valence edge of Al₀.₂₅Ga₀.₇₅N", "methods_and_checks": ["Plane-wave PAW DFT, with waves that fade out about a cutoff of 510 eV and end at 561, the one k-point (¼, ¼, ¼) and 0.01 eV of Gaussian smearing. The meta-GGA r²SCAN and the screened hybrid HSE06 each relaxed all the atoms, at a fixed lattice. The learned potential PET-MAD proposed the forms. Each defect is in its lowest held charge, and a group such as OH is whole unless a note says otherwise. A layer's band edges are calculated apart, in the same functional on a k-mesh, and lined up by the potential at its inner atoms. They are the bulk material's, and lack a thin layer's confinement, though a monolayer's are those of the lone sheet. A crystal's have r²SCAN's shift from spin–orbit coupling, which nothing else has, and a glass's lie in the tails of its bands. Against 10 measured activation energies of H₂'s reaction with dangling bonds and of the H's loss, with zero-point terms, HSE06 was 0.35 eV off on average (16% of their size). That missed our marks, but beat predicting no change between like cases. The others' mean misses were: HISS 0.36 eV (17%), r²SCAN 0.39 eV (18%). At the Si and Ge of a channel, its barriers counted from H₂ in the gas were on average 0.33 eV too low (21%), and its energies to free an H atom 0.48 eV too high (18%). Some of the measured barriers count from H₂ dissolved in the oxide, which could move that first error by 0.1 eV (6%) either way. Those are all in Si, SiGe, SiC or SiO₂, and no other material's, passivant's or step's energy was checked. r²SCAN's anharmonic X–H stretches were on average 2.6% from 12 measured ones, some of them on free surfaces. That failed our check, as it did no better between like cases than predicting no change. Against 10 measured levels of dangling bonds at Si and SiC under SiO₂, HSE06 was 0.58 eV off on average (28% of the gap). That failed our check, as it did no better between like cases than predicting no change. On Si its +1/0 levels were on average 0.31 eV too low (28%), and its 0/−1 levels 0.13 eV too high (12%). On SiC those of a C adatom over a second-layer C, which may not be the measured centre, were 2.01 eV too high (62%). On the hollow site, which was tried afterwards, its +1/0 level was 0.43 eV too low (13%), and its 0/−1 level 0.92 eV too high (28%). Against 46 measured levels of main-group defects in bulk crystals, placed in the middle of such stacks' channels, HSE06 gave a value for 43, and was 0.13 eV off on average (7% of the gap). That missed our marks, but beat predicting no change between like cases. Against 24 measured levels of transition metals placed likewise, HSE06 was 0.18 eV off on average (13% of the gap). That passed our check. Against 9 measured levels in insulators, which are less surely assigned, HSE06 gave a value for 7, and was 0.54 eV off on average (8% of the insulator's calculated gap), mostly too low. That missed our marks, but beat predicting no change between like cases. Against 36 measured valence offsets at insulators, HSE06 was 0.73 eV off on average (36% of their size), mostly too low. That missed our marks, but beat predicting no change between like cases. HSE06's isotropic hyperfine couplings were a median of 22% from 9 measured ones. That missed our marks, but beat predicting no change between like cases. For Si₃N₄ on the polar faces of Al₀.₂₅Ga₀.₇₅N, the HSE06 barrier for holes from Al₀.₂₅Ga₀.₇₅N into amorphous Si₃N₄, at its (0001) face, is 0.83 eV (19% of the latter layer's calculated gap) under one laboratory's measurement. For Si₃N₄ on the polar faces of Al₀.₂₅Ga₀.₇₅N, the HSE06 barrier for electrons from Al₀.₂₅Ga₀.₇₅N into amorphous Si₃N₄, at its (0001) face, is 0.70 eV (94%) over one laboratory's measurement. At the nitride's K centre (a dangling bond on Si with three N behind it), HSE06 had the neutral's spin on that Si, as measured, at 6 of 6 sites, and the measured negative U at 2 of 6 sites (with no value at 1). The mean of its two levels was 1.22 eV too low (27% of the gap). This is no independent check. "], "members": [{"member": "Ge in place of the Al", "note": "With the passivant: In HSE06's charge +2 every held start rebonded, so that the defect left the site at which it was made, or spread into the glass. A level to a charge that stayed includes that rearrangement, which needn't be undone when the carrier returns.", "HSE06": 4.37, "HISS": 4.93, "TASK": 4.16, "r²SCAN": 3.71}, {"member": "Mg in place of the Al", "HSE06": 4.21, "HISS": 4.83, "TASK": 4.07, "r²SCAN": 3.52}, {"member": "Zn in place of the Al", "HSE06": 4.19, "HISS": 4.76, "TASK": 3.82, "r²SCAN": 3.49}], "agreement": {"margin": 0.05, "HISS against HSE06": {"on_each_member's_sign": {"agree": 3, "disagree": 0}, "on_each_pair's_order": {"agree": 2, "disagree": 0, "too_close_to_tell": 1}, "mean_difference": 0.583, "mean_absolute_difference_as_percent_of_the_mean_size": 13.7, "mean_absolute_difference_in_changes_between_members_as_percent_of_their_mean_size": 33.3}, "TASK against HSE06": {"on_each_member's_sign": {"agree": 3, "disagree": 0}, "on_each_pair's_order": {"agree": 2, "disagree": 0, "too_close_to_tell": 1}, "mean_difference": -0.24, "mean_absolute_difference_as_percent_of_the_mean_size": 5.6, "mean_absolute_difference_in_changes_between_members_as_percent_of_their_mean_size": 127.8}, "r²SCAN against HSE06": {"on_each_member's_sign": {"agree": 3, "disagree": 0}, "on_each_pair's_order": {"agree": 2, "disagree": 0, "too_close_to_tell": 1}, "mean_difference": -0.683, "mean_absolute_difference_as_percent_of_the_mean_size": 16.1, "mean_absolute_difference_in_changes_between_members_as_percent_of_their_mean_size": 22.2}}}, {"quantity": "the level −1/−2 with the passivant, in eV over the valence edge of Al₀.₂₅Ga₀.₇₅N", "methods_and_checks": ["Plane-wave PAW DFT, with waves that fade out about a cutoff of 510 eV and end at 561, the one k-point (¼, ¼, ¼) and 0.01 eV of Gaussian smearing. The meta-GGA r²SCAN and the screened hybrid HSE06 each relaxed all the atoms, at a fixed lattice. The learned potential PET-MAD proposed the forms. Each defect is in its lowest held charge, and a group such as OH is whole unless a note says otherwise. A layer's band edges are calculated apart, in the same functional on a k-mesh, and lined up by the potential at its inner atoms. They are the bulk material's, and lack a thin layer's confinement, though a monolayer's are those of the lone sheet. A crystal's have r²SCAN's shift from spin–orbit coupling, which nothing else has, and a glass's lie in the tails of its bands. Against 10 measured activation energies of H₂'s reaction with dangling bonds and of the H's loss, with zero-point terms, HSE06 was 0.35 eV off on average (16% of their size). That missed our marks, but beat predicting no change between like cases. The others' mean misses were: HISS 0.36 eV (17%), r²SCAN 0.39 eV (18%). At the Si and Ge of a channel, its barriers counted from H₂ in the gas were on average 0.33 eV too low (21%), and its energies to free an H atom 0.48 eV too high (18%). Some of the measured barriers count from H₂ dissolved in the oxide, which could move that first error by 0.1 eV (6%) either way. Those are all in Si, SiGe, SiC or SiO₂, and no other material's, passivant's or step's energy was checked. r²SCAN's anharmonic X–H stretches were on average 2.6% from 12 measured ones, some of them on free surfaces. That failed our check, as it did no better between like cases than predicting no change. Against 10 measured levels of dangling bonds at Si and SiC under SiO₂, HSE06 was 0.58 eV off on average (28% of the gap). That failed our check, as it did no better between like cases than predicting no change. On Si its +1/0 levels were on average 0.31 eV too low (28%), and its 0/−1 levels 0.13 eV too high (12%). On SiC those of a C adatom over a second-layer C, which may not be the measured centre, were 2.01 eV too high (62%). On the hollow site, which was tried afterwards, its +1/0 level was 0.43 eV too low (13%), and its 0/−1 level 0.92 eV too high (28%). Against 46 measured levels of main-group defects in bulk crystals, placed in the middle of such stacks' channels, HSE06 gave a value for 43, and was 0.13 eV off on average (7% of the gap). That missed our marks, but beat predicting no change between like cases. Against 24 measured levels of transition metals placed likewise, HSE06 was 0.18 eV off on average (13% of the gap). That passed our check. Against 9 measured levels in insulators, which are less surely assigned, HSE06 gave a value for 7, and was 0.54 eV off on average (8% of the insulator's calculated gap), mostly too low. That missed our marks, but beat predicting no change between like cases. Against 36 measured valence offsets at insulators, HSE06 was 0.73 eV off on average (36% of their size), mostly too low. That missed our marks, but beat predicting no change between like cases. HSE06's isotropic hyperfine couplings were a median of 22% from 9 measured ones. That missed our marks, but beat predicting no change between like cases. For Si₃N₄ on the polar faces of Al₀.₂₅Ga₀.₇₅N, the HSE06 barrier for holes from Al₀.₂₅Ga₀.₇₅N into amorphous Si₃N₄, at its (0001) face, is 0.83 eV (19% of the latter layer's calculated gap) under one laboratory's measurement. For Si₃N₄ on the polar faces of Al₀.₂₅Ga₀.₇₅N, the HSE06 barrier for electrons from Al₀.₂₅Ga₀.₇₅N into amorphous Si₃N₄, at its (0001) face, is 0.70 eV (94%) over one laboratory's measurement. At the nitride's K centre (a dangling bond on Si with three N behind it), HSE06 had the neutral's spin on that Si, as measured, at 6 of 6 sites, and the measured negative U at 2 of 6 sites (with no value at 1). The mean of its two levels was 1.22 eV too low (27% of the gap). This is no independent check. "], "members": [{"member": "Ge in place of the Al", "note": "With the passivant: In HSE06's charge +2 every held start rebonded, so that the defect left the site at which it was made, or spread into the glass. A level to a charge that stayed includes that rearrangement, which needn't be undone when the carrier returns.", "HSE06": 4.55, "HISS": 5.16, "TASK": 4.31}, {"member": "Mg in place of the Al", "HSE06": 4.56, "HISS": 5.13, "TASK": 4.28}, {"member": "Zn in place of the Al", "HSE06": 4.62, "HISS": 5.36, "TASK": 4.55}], "agreement": {"margin": 0.05, "HISS against HSE06": {"on_each_member's_sign": {"agree": 3, "disagree": 0}, "on_each_pair's_order": {"agree": 2, "disagree": 0, "too_close_to_tell": 1}, "mean_difference": 0.64, "mean_absolute_difference_as_percent_of_the_mean_size": 14.0, "mean_absolute_difference_in_changes_between_members_as_percent_of_their_mean_size": null}, "TASK against HSE06": {"on_each_member's_sign": {"agree": 3, "disagree": 0}, "on_each_pair's_order": {"agree": 2, "disagree": 0, "too_close_to_tell": 1}, "mean_difference": -0.197, "mean_absolute_difference_as_percent_of_the_mean_size": 4.3, "mean_absolute_difference_in_changes_between_members_as_percent_of_their_mean_size": null}}}]}